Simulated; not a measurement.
{"formula": "Nb4GaC3", "space_group": "P6_3/mmc", "property": "Raman spectrum", "method": {"name": "harmonic modes at Γ, from force constants by perturbation theory in r²SCAN", "program": "The DFT code, with our own scripts for the modes and their symmetries", "known_error": "In our tests on 8 metals, half of 23 measured Raman lines were met within 2.1%, but three were 13 to 15% off."}, "notes": ["Only a few kinds of bond are examined in naming a mode's motion, so it may also stretch others.", "The lines' areas aren't calculated.", "The k-points can move a metal's low modes far: in our tests a denser mesh raised one by half in one metal, and made a large imaginary one real in another."], "caution": "Some of these results are doubtful; see the notes after them.", "values": {"lines_allowed_by_symmetry": 10, "strongest_line_cm-1": null, "strongest_line_percent_of_area": null, "strongest_line_efficiency_1e-9_per_cm_per_sr": null, "total_efficiency_1e-9_per_cm_per_sr": null, "lines": [{"frequency_cm-1": 73, "symmetry": "E2g", "kinetic_energy_and_motion": "Ga 54%, Nb 43%"}, {"frequency_cm-1": 108, "symmetry": "E1g", "kinetic_energy_and_motion": "Nb 95%"}, {"frequency_cm-1": 118, "symmetry": "E2g", "kinetic_energy_and_motion": "Nb 53%, Ga 45%"}, {"frequency_cm-1": 175, "symmetry": "E2g", "kinetic_energy_and_motion": "Nb 99%"}, {"frequency_cm-1": 175, "symmetry": "A1g", "kinetic_energy_and_motion": "Nb 95%"}, {"frequency_cm-1": 178, "symmetry": "E1g", "kinetic_energy_and_motion": "Nb 100%"}, {"frequency_cm-1": 297, "symmetry": "A1g", "kinetic_energy_and_motion": "Nb 100%"}, {"frequency_cm-1": 619, "symmetry": "E2g", "kinetic_energy_and_motion": "C 95%; stretches Nb–C"}, {"frequency_cm-1": 619, "symmetry": "E1g", "kinetic_energy_and_motion": "C 95%; stretches Nb–C"}, {"frequency_cm-1": 627, "symmetry": "A1g", "kinetic_energy_and_motion": "C 95%; stretches Nb–C"}], "optical_modes_by_where_symmetry_allows_them": {"Raman": "3A1g + 3E1g + 4E2g", "infrared": "4A2u + 4E1u", "neither Raman nor infrared": "4B1g + 4B2u + 4E2u"}}, "structure": {"cell": {"a": 3.153, "c": 23.933}, "sites": [["Nb", "4e", 0, 0, 0.1586], ["Nb", "4f", "1/3", "2/3", 0.0559], ["Ga", "2c", "1/3", "2/3", 0.25], ["C", "2a", 0, 0, 0], ["C", "4f", "1/3", "2/3", 0.6096]], "relaxed_in": "r²SCAN", "starting_structure": "a calculated one, made by putting other elements into a structure from the Materials Project or the Crystallography Open Database and relaxing it with the learned potential PET-OMat"}, "ground_state": {"method": "r²SCAN", "program": "dft", "energy_above_hull_meV_per_atom": 0, "magnetic_order": "none"}, "notes_on_the_results": {"notes": ["In r²SCAN the crystal has no gap, so any laser would be in resonance.", "A separate calculation of its harmonic spectrum, by frozen waves, found no imaginary mode at its own wavevectors."]}, "run_times": {"this_property": ["r²SCAN DFPT Γ-point phonons with their ground state (16 atoms, 768 k-points): 13 min on 16 vCPUs (AMD EPYC)."]}}